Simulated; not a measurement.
{"material": "amorphous SiO₂/largely crystalline HfO₂ with an oxide layer of 75% La and 25% Ac", "family": "dipole layers between amorphous silica and largely crystalline hafnia", "design": {"dopant": "Ac", "codopant": "La", "share": 75}, "added_cations_1e14_per_cm2": {"Ac": 1.81, "La": 5.44}, "method": "Learned potentials made this structure. NEP89 quenched the two films, and PET-MAD relaxed them, and then, with every mass set to 25 u, melted the middle of the stack at 5000 K, held it at 3200 K for 4.5 ps, cooled it to 1400 K in 9 ps and then to 100 K, and relaxed it. r²SCAN at 500 eV (PAW, Γ point, dipole correction) then relaxed it for up to 12 steps, towards 0.12 eV/Å. Atoms tagged 0 stayed where the potentials put them, and those tagged 2 moved as one body. The undoped stacks' and crystalline oxides' values were calculated beforehand in the DFT code, with the same PAW files. A threshold shift is the vacuum step of a blank, which is the same stack with a layer of HfO₂, less this stack's.", "check_against_measurements": "This method missed its check: for six elements, differences between mean shifts were 0.32 V off, where 0.25 was allowed and predicting no change gives 0.44. That supports a large change's direction, and not its size. The other quantities are unchecked. No measured shift was compared for Ac.", "limits": "There is no silicon channel, gate metal or fixed charge, and the layer was put at the interface by hand. The potentials have no explicit long-range electrostatics. PET-MAD's energies favour large dipoles more than r²SCAN's do, so it probably exaggerates differences between layers. The slab's free faces can set its gap. The melt's height is fixed by an assumed volume for each oxide, which the added thickness mostly repeats.", "note": "This is one small glass. Its step scatters from glass to glass by 0.6 to 1.2 V, depending on the layer, so only the mean of many is a prediction. A state's shares are as the DFT code divides it among the atoms, and another division would give other shares.", "zero_of_the_shifts": "The blank only adds HfO₂ to HfO₂, which should shift nothing, yet its vacuum step lies 0.26 ± 0.05 V from that of the stack with no layer, for an unknown cause. So the zero of these shifts is unsure by about that much, and those from the blank were mostly more negative than the measured ones.", "threshold_shift_of_all_cells_V": {"mean": -0.598, "standard_error": 0.068, "cells": 128, "mean_from_the_stack_with_no_layer": -0.333}, "r2SCAN": {"vacuum_step_hafnia_less_silica_eV": -0.173, "slab_gap_eV": 3.85, "highest_filled_state_shares": {"O": 0.94, "Si": 0.01, "Hf": 0.01, "La": 0.03, "Ac": 0.01}, "lowest_empty_state_shares": {"O": 0.36, "Si": 0.03, "Hf": 0.02, "La": 0.58, "Ac": 0.01}, "threshold_shift_V": -1.668, "largest_force_left_eV_per_angstrom": 0.097, "dopants": {"Ac": {"effective_coordination_number": 5.47, "oxygen_bond_angstrom": 2.478, "share_of_its_oxygens_on_Si": 0.09, "share_of_its_oxygens_on_Hf": 0.73}, "La": {"effective_coordination_number": 4.19, "oxygen_bond_angstrom": 2.335, "share_of_its_oxygens_on_Si": 0.55, "share_of_its_oxygens_on_Hf": 0.35}}, "Si_O_Si_bridges": 43, "oxygens_on_one_Si": 10, "O_O_bonds": 0}, "structure_from_the_learned_potentials": {"cell_angstrom": [10.5, 10.5, 30.0], "elements": "O Si O Si O O Si Si O Si O Si O O O O Si O O O O Si Si O O O Si O O O O O Si O O O O Si O O O O Si O O Si Si Si O O O Si O O Si O O O O O O Si Si O O O O O Si Si Si Si O Hf O O Hf O O O Hf Hf O O O Hf O Hf O Hf O O Hf O O O O Hf O O O O O Hf Hf O O Hf Hf O O Hf Hf O Hf O O Hf O O O O O O O O Hf O Hf O Hf O O O O O O Hf O O O Hf Hf Hf O La O O La Ac Ac O O La O La O La O La O O O O", "tags": "00111000011111000101011110011001010101110110101111110011011000000000001111222222211212111121222212111111212122222222212111122221112212121111211111111111111111111111", "positions_angstrom": [[10.264, 2.8, 5.628], [2.263, 7.018, 7.172], [4.876, 5.579, 12.342], [7.751, 0.495, 12.475], [3.766, 7.764, 11.062], [3.798, 2.827, 8.417], [10.419, 5.594, 7.667], [8.931, 3.667, 6.136], [3.517, 6.931, 6.169], [6.248, 6.167, 11.654], [5.367, 1.767, 10.096], [3.901, 2.418, 9.962], [9.661, 4.33, 12.093], [4.923, 9.961, 11.023], [2.628, 7.058, 8.752], [5.298, 7.05, 7.993], [6.586, 6.3, 8.585], [8.705, 9.837, 13.067], [7.691, 7.498, 8.65], [10.063, 6.825, 12.986], [1.378, 5.684, 6.989], [2.119, 8.32, 16.678], [4.818, 8.626, 11.907], [9.187, 2.494, 10.131], [0.655, 10.495, 11.243], [4.754, 1.205, 6.476], [3.985, 2.627, 6.812], [7.333, 0.264, 10.869], [2.5, 0.848, 12.96], [5.816, 10.239, 8.446], [1.142, 0.468, 6.258], [6.229, 7.785, 11.848], [9.658, 3.0, 8.698], [4.425, 8.826, 13.459], [2.437, 2.69, 6.264], [0.674, 2.42, 11.966], [10.167, 6.987, 8.444], [9.114, 5.861, 12.184], [3.858, 3.579, 11.072], [0.611, 4.456, 16.977], [7.506, 3.908, 5.35], [1.235, 8.094, 10.682], [5.933, 0.259, 10.031], [3.308, 9.922, 7.568], [1.897, 7.177, 15.535], [5.055, 7.336, 6.406], [0.49, 9.407, 10.064], [9.057, 7.498, 9.485], [6.276, 5.75, 10.091], [8.564, 1.954, 12.567], [9.436, 8.994, 9.941], [3.414, 4.843, 11.957], [1.452, 8.335, 6.664], [1.031, 9.946, 8.664], [2.493, 7.14, 10.336], [2.65, 1.456, 10.35], [5.306, 8.948, 6.182], [2.392, 5.677, 10.998], [6.456, 0.597, 13.478], [5.923, 6.235, 5.54], [10.247, 4.506, 8.85], [1.723, 9.815, 7.243], [6.281, 4.722, 6.111], [6.855, 5.044, 7.601], [4.933, 3.802, 6.183], [8.547, 2.899, 7.519], [9.44, 5.187, 6.446], [0.447, 2.175, 8.113], [0.943, 2.064, 6.543], [4.836, 10.209, 7.14], [1.697, 1.189, 11.632], [9.61, 2.784, 11.662], [4.031, 5.264, 21.066], [0.3, 9.265, 19.375], [0.538, 6.381, 24.586], [0.533, 8.822, 24.648], [9.287, 2.434, 24.225], [2.284, 6.43, 22.628], [4.033, 6.379, 24.585], [2.285, 1.182, 22.644], [2.284, 7.676, 24.217], [1.882, 1.018, 16.926], [5.769, 5.309, 18.963], [9.284, 9.155, 22.835], [0.905, 8.158, 17.752], [5.787, 2.434, 24.226], [5.66, 0.18, 18.932], [5.872, 1.58, 20.443], [6.077, 8.232, 19.543], [2.305, 6.284, 20.546], [5.781, 6.434, 22.627], [2.185, 10.312, 18.864], [0.537, 5.017, 23.11], [2.285, 3.9, 22.828], [7.536, 8.822, 24.65], [0.535, 3.579, 24.644], [7.539, 0.127, 20.85], [9.284, 7.678, 24.218], [3.917, 10.382, 20.938], [3.634, 1.562, 16.295], [7.56, 5.617, 20.846], [8.952, 8.15, 19.393], [0.618, 2.519, 20.641], [9.455, 6.573, 20.573], [4.035, 10.269, 23.126], [0.54, 10.484, 20.99], [9.288, 6.43, 22.631], [0.544, 3.931, 18.99], [7.536, 10.27, 23.128], [5.786, 3.905, 22.831], [7.536, 1.137, 24.603], [2.285, 2.432, 24.226], [0.535, 10.269, 23.127], [9.289, 3.9, 22.826], [7.538, 5.016, 23.107], [0.538, 1.135, 24.602], [4.033, 8.821, 24.646], [9.255, 1.562, 20.497], [4.036, 1.135, 24.601], [6.33, 6.68, 14.97], [0.734, 7.698, 20.559], [4.679, 4.498, 15.812], [7.562, 2.737, 20.826], [5.786, 9.159, 22.838], [7.538, 3.579, 24.641], [5.786, 1.186, 22.644], [5.784, 7.677, 24.217], [9.227, 4.943, 14.871], [7.489, 9.589, 18.888], [9.42, 8.239, 15.36], [4.035, 5.016, 23.109], [2.284, 9.155, 22.835], [9.486, 5.43, 18.972], [9.286, 1.181, 22.645], [3.739, 7.643, 20.211], [7.533, 6.382, 24.581], [9.37, 0.16, 18.918], [2.289, 1.333, 20.449], [0.505, 5.18, 20.977], [6.215, 2.7, 18.709], [4.034, 3.578, 24.642], [7.569, 4.146, 19.077], [4.21, 9.288, 19.193], [5.591, 6.488, 20.477], [3.992, 2.4, 20.308], [4.071, 6.364, 14.867], [3.608, 8.391, 17.352], [9.252, 2.886, 18.913], [4.23, 0.564, 14.319], [4.139, 3.688, 18.033], [0.738, 3.829, 14.678], [7.495, 5.611, 12.544], [2.77, 4.651, 13.394], [0.297, 8.815, 13.858], [7.238, 9.435, 16.976], [9.642, 6.29, 16.748], [1.944, 9.733, 15.84], [7.009, 4.466, 15.1], [1.902, 2.364, 18.474], [7.268, 8.772, 14.86], [8.938, 6.451, 10.678], [0.692, 1.728, 15.617], [7.716, 4.742, 17.149], [2.262, 5.126, 18.969]]}, "structure_after_r2SCAN": {"cell_angstrom": [10.5, 10.5, 30.0], "elements": "O Si O Si O O Si Si O Si O Si O O O O Si O O O O Si Si O O O Si O O O O O Si O O O O Si O O O O Si O O Si Si Si O O O Si O O Si O O O O O O Si Si O O O O O Si Si Si Si O Hf O O Hf O O O Hf Hf O O O Hf O Hf O Hf O O Hf O O O O Hf O O O O O Hf Hf O O Hf Hf O O Hf Hf O Hf O O Hf O O O O O O O O Hf O Hf O Hf O O O O O O Hf O O O Hf Hf Hf O La O O La Ac Ac O O La O La O La O La O O O O", "tags": "00111000011111000101011110011001010101110110101111110011011000000000001111222222211212111121222212111111212122222222212111122221112212121111211111111111111111111111", "positions_angstrom": [[10.264, 2.8, 5.628], [2.263, 7.018, 7.172], [4.832, 5.558, 12.294], [7.709, 0.522, 12.445], [3.742, 7.738, 11.041], [3.798, 2.827, 8.417], [10.419, 5.594, 7.667], [8.931, 3.667, 6.136], [3.517, 6.931, 6.169], [6.213, 6.125, 11.624], [5.342, 1.753, 10.097], [3.878, 2.396, 9.96], [9.695, 4.318, 11.973], [4.914, 9.925, 10.997], [2.628, 7.058, 8.752], [5.298, 7.05, 7.993], [6.586, 6.3, 8.585], [8.678, 9.866, 12.991], [7.691, 7.498, 8.65], [9.989, 6.854, 12.927], [1.378, 5.684, 6.989], [1.998, 8.194, 16.485], [4.808, 8.586, 11.874], [9.153, 2.446, 10.092], [0.679, 10.433, 11.256], [4.754, 1.205, 6.476], [3.985, 2.627, 6.812], [7.324, 0.276, 10.838], [2.506, 0.854, 12.94], [5.816, 10.239, 8.446], [1.142, 0.468, 6.258], [6.221, 7.747, 11.798], [9.658, 3.0, 8.698], [4.42, 8.756, 13.425], [2.437, 2.69, 6.264], [0.634, 2.36, 11.91], [10.167, 6.987, 8.444], [9.083, 5.818, 12.173], [3.819, 3.552, 11.06], [0.45, 4.287, 16.801], [7.506, 3.908, 5.35], [1.205, 8.05, 10.661], [5.919, 0.252, 10.031], [3.308, 9.922, 7.568], [1.763, 7.096, 15.311], [5.055, 7.336, 6.406], [0.485, 9.377, 10.058], [9.052, 7.485, 9.495], [6.239, 5.714, 10.058], [8.509, 1.991, 12.535], [9.429, 8.988, 9.926], [3.373, 4.813, 11.944], [1.452, 8.335, 6.664], [1.031, 9.946, 8.664], [2.468, 7.107, 10.334], [2.63, 1.42, 10.315], [5.306, 8.948, 6.182], [2.358, 5.642, 10.97], [6.403, 0.606, 13.419], [5.923, 6.235, 5.54], [10.247, 4.506, 8.85], [1.723, 9.815, 7.243], [6.281, 4.722, 6.111], [6.855, 5.044, 7.601], [4.933, 3.802, 6.183], [8.547, 2.899, 7.519], [9.44, 5.187, 6.446], [0.447, 2.175, 8.113], [0.943, 2.064, 6.543], [4.836, 10.209, 7.14], [1.696, 1.154, 11.612], [9.579, 2.766, 11.613], [3.818, 5.122, 20.822], [0.081, 9.129, 19.142], [0.315, 6.241, 24.356], [0.31, 8.683, 24.418], [9.064, 2.295, 23.995], [2.061, 6.29, 22.397], [3.81, 6.24, 24.354], [2.062, 1.043, 22.413], [2.061, 7.536, 23.986], [1.591, 0.901, 16.763], [5.596, 5.223, 18.701], [9.061, 9.015, 22.604], [0.761, 8.055, 17.53], [5.564, 2.295, 23.995], [5.442, 0.058, 18.718], [5.665, 1.457, 20.223], [5.873, 8.113, 19.352], [2.094, 6.17, 20.327], [5.558, 6.294, 22.396], [1.991, 10.174, 18.643], [0.314, 4.878, 22.879], [2.062, 3.761, 22.598], [7.312, 8.683, 24.419], [0.312, 3.44, 24.414], [7.32, -0.007, 20.62], [9.062, 7.539, 23.988], [3.689, 10.229, 20.726], [3.267, 1.624, 16.088], [7.347, 5.475, 20.623], [8.736, 8.018, 19.152], [0.391, 2.388, 20.466], [9.236, 6.446, 20.342], [3.812, 10.13, 22.895], [0.317, 10.343, 20.757], [9.064, 6.291, 22.4], [0.318, 3.804, 18.822], [7.313, 10.131, 22.898], [5.563, 3.766, 22.6], [7.313, 0.998, 24.372], [2.062, 2.293, 23.996], [0.312, 10.13, 22.896], [9.066, 3.761, 22.596], [7.315, 4.877, 22.877], [0.315, 0.996, 24.372], [3.81, 8.681, 24.416], [9.042, 1.426, 20.274], [3.813, 0.995, 24.371], [6.312, 6.572, 14.818], [0.513, 7.567, 20.317], [4.659, 4.373, 15.631], [7.356, 2.604, 20.612], [5.563, 9.019, 22.608], [7.316, 3.44, 24.41], [5.562, 1.047, 22.413], [5.561, 7.537, 23.986], [9.157, 4.854, 14.618], [7.271, 9.464, 18.667], [9.341, 8.242, 15.304], [3.812, 4.877, 22.879], [2.061, 9.016, 22.604], [9.291, 5.309, 18.755], [9.063, 1.042, 22.414], [3.541, 7.499, 19.992], [7.31, 6.243, 24.35], [9.155, 0.03, 18.681], [2.066, 1.195, 20.237], [0.287, 5.052, 20.759], [5.994, 2.584, 18.503], [3.811, 3.438, 24.412], [7.362, 4.023, 18.844], [4.017, 9.155, 19.007], [5.381, 6.35, 20.245], [3.775, 2.251, 20.111], [4.053, 6.318, 14.87], [3.483, 8.167, 17.161], [9.045, 2.751, 18.704], [4.187, 0.459, 14.368], [3.891, 3.592, 17.861], [0.678, 3.638, 14.545], [7.458, 5.511, 12.462], [2.728, 4.614, 13.37], [0.236, 8.847, 13.791], [6.924, 9.355, 16.766], [9.519, 6.152, 16.519], [1.928, 9.639, 15.677], [6.935, 4.298, 14.879], [1.663, 2.223, 18.32], [7.223, 8.673, 14.684], [8.902, 6.42, 10.656], [0.346, 1.473, 15.455], [7.612, 4.571, 16.93], [2.018, 5.031, 18.753]]}, "run_times": ["melt and quench of 2 cells with the learned potential PET-MAD, 64 runs (164 atoms): 1,995 to 6,386 s each on 4 vCPUs (AMD EPYC, Intel Xeon).", "r²SCAN relaxation, 128 runs (164 atoms): 280 to 3,078 s each on 16 vCPUs (AMD EPYC, Intel Xeon).", "HSE06 single point, 4 runs (164 atoms): 790 to 1,304 s each on 16 vCPUs (AMD EPYC, Intel Xeon)."]}